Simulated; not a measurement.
{"step": "C2H5* → C2H4* + H*", "face": "MnP-type RhSi(011)", "about": "Part of a network of reactions for the thermal atomic layer deposition of RhSi on itself. The slab was cut from the crystal at rev-vdW-DF2's lattice (a = 5.570, b = 3.107, c = 6.393 Å), and is 7.0 Å thick, with its lowest 50% of atoms held and Si outermost. In rev-vdW-DF2 it had the lowest surface energy of 38 endings of 9 low-index faces that aren't polar, each in its smallest cell, at chemical potentials midway between those of the film's equilibria with its two neighbouring solids. In rev-vdW-DF2's tests of this slab with Cl, CO and an adatom, a finer k-mesh than the energies' moved an energy of adsorption by up to 0.02 eV (1.2%), and more held layers by 0.05 eV (3.8%), where the percentages are of those energies' mean size. The film is taken to be this form of the crystal, though it may grow in another, or be amorphous.", "method": "Plane-wave PAW DFT in our DFT code. rev-vdW-DF2 made the structures and vibrations, from starts that learned potentials proposed, and r²SCAN+rVV10, optB88-vdW and RPBE are single points on those structures. optB88-vdW is close kin to rev-vdW-DF2, so their agreement shows little, and RPBE has no dispersion, so it binds large fragments too weakly. A star marks what is adsorbed. Each fragment is alone in its cell on a clean face, where a film that grows is crowded and rough. Energies are electronic, with no zero-point energy unless they say so. The slab is Rh48Si48, with its lowest 48 atoms held, in a cell of 1.58 nm² by 25 Å, with a dipole correction. Its k-mesh is 2×2 shifted for structures and 2×2 shifted for energies, which are extrapolated from a Gaussian smearing of 0.2 eV. Each energy had a search for lower electronic states. rev-vdW-DF2's also tested for a magnet, and the other methods have spin only where it found one. Wavenumbers are with the slab held still, so by the reduced mass the stretch of a bond to one of its atoms is too low, by up to about half where that atom is much the lighter. Reactants and products are each at their lowest found, and apart, from runs that aren't among those timed here. Atoms count as bonded within 1.22 times the sum of their covalent radii plus 0.1 Å, and hollows of different stacking aren't told apart.", "search": "The learned potential PET-MAD began 18 scans and 40 guesses with the bonds half made, and refined the lowest, which it also tried at 24 other places. Another learned potential climbed from 32 copies of the lowest tops. DFT tried 2 of the lowest paths, and a lower one may exist. Moves between sites and conformers are taken to be faster than the step. One calculator jumped between all these structures, which is the likely cause of any warning on its trajectory's energy.", "known_errors": ["Against 15 barriers of small molecules on Ru, Rh, Ir and NiAl, derived from measurements (three are those of functionals that match molecular beams, one of them RPBE), the mean absolute error was 0.41 eV (46% of the mean size) in rev-vdW-DF2, 0.50 (55%) in r²SCAN+rVV10, 0.35 (39%) in optB88-vdW and 0.16 (18%) in RPBE. On average rev-vdW-DF2 put the 7 from the gas 0.56 eV (77%) too low, the 5 splittings on the surface 0.29 eV (31%) too low and the 3 recombinations 0.28 eV (22%) too high. In rev-vdW-DF2, 29 differences between them of over 0.2 eV (0.87 on average) were 58% off, and 86% had the right sign. So rev-vdW-DF2 missed our pass mark (0.2 eV and 25%, with differences under 50% off and 85% right in sign). RPBE met it. Trends between faces are barely tested. No measured case had a halogen, a precursor or a large ligand, or was on Mo or a silicide.", "A random 162 steps were searched again on PET-MAD alone, about three times as hard and from another seed. In rev-vdW-DF2 its top was over 0.1 eV lower (about 14% of a typical barrier) in 24, and that much higher in 11. Only 10 of the lower ones were converged saddles that lead to the products, and those were at most 0.5 eV lower.", "As a test of the program alone, VASP made r²SCAN+rVV10 single points on the same structures for 1099 steps of smaller fragments without spin. Its barriers differed from our DFT code's by a mean 0.004 eV (0.6% of their mean size), and by at most 0.03."], "outcome": "The top is a saddle that was converged on DFT's forces, with a negative curvature along its mode. DFT relaxations from its two sides gave the structures before and after it. Those could stop at 0.05 eV/Å, so either may be a shelf and no true minimum.", "top_above_the_reactants_eV": {"rev-vdW-DF2": 1.29, "r²SCAN+rVV10": 1.36, "optB88-vdW": 1.41, "RPBE": 1.52, "range": "0.23 eV, 16% of their mean size (0.12 eV without RPBE)"}, "reaction_energy_eV": {"rev-vdW-DF2": 0.59, "r²SCAN+rVV10": 0.6, "optB88-vdW": 0.55, "RPBE": 0.63, "range": "0.08 eV, 14% of their mean size (0.05 eV without RPBE)", "signs": "agree"}, "rates": {"about": "By transition-state theory, at kT/h over the highest in free energy of the top and the two sides, with no tunnelling, diffusion or count of equivalent paths. Where two fragments meet, a constant is per site, and is to be multiplied by both coverages. The adsorbate's atoms vibrate harmonically on a rigid slab, with imaginary modes and those under 50 cm⁻¹ raised to that, which understates the entropy of what is loosely bound.", "°C": [200, 300, 400], "forward": {"rev-vdW-DF2_zero_point_change_to_the_top_eV": -0.17, "rev-vdW-DF2_prefactor_over_the_top_at_300_°C_per_s": "1.3e+12", "log10_rate_constant_per_s": {"rev-vdW-DF2": [0.2, 2.4, 3.9], "r²SCAN+rVV10": [-0.6, 1.7, 3.3], "optB88-vdW": [-1.1, 1.2, 2.9], "RPBE": [-2.3, 0.3, 2.1], "range": [2.5, 2.1, 1.8], "range_without_RPBE": [1.3, 1.2, 1.0]}}, "backward": {"rev-vdW-DF2_zero_point_change_to_the_top_eV": -0.07, "rev-vdW-DF2_prefactor_over_the_top_at_300_°C_per_s": "1.5e+13", "log10_rate_constant_per_s": {"rev-vdW-DF2": [6.5, 7.7, 8.5], "r²SCAN+rVV10": [5.7, 7.1, 8.1], "optB88-vdW": [4.6, 6.1, 7.2], "RPBE": [4.3, 5.9, 7.1], "range": [2.2, 1.8, 1.4], "range_without_RPBE": [1.9, 1.6, 1.3]}}}, "in_rev-vdW-DF2": {"apart": {"C2H5*": "C to 1 Si", "C2H4*": "C to 1 Si (×2)", "H*": "H to 1 Si"}, "along_the_path": {"before": {"eV_against_the_top_on_the_structures_mesh": -1.29, "parting_C4–H7_Å": 1.1, "bonded": "C to 1 Si"}, "top": {"eV_against_the_top_on_the_structures_mesh": 0.0, "parting_C4–H7_Å": 1.72, "bonded": "C to 1 Si; C to 1 Rh; H to 2 Rh"}, "after": {"eV_against_the_top_on_the_structures_mesh": -0.13, "parting_C4–H7_Å": 2.24, "bonded": "C to 1 Si; C to 1 Rh; H to 2 Rh"}}, "at_the_top": {"bonds_to_the_slab_Å": {"C1–Si(s)": [1.92], "C4–Rh(s)": [2.39], "H7–Rh(s)": [1.73, 1.87]}, "own_bonds_Å": {"C1–H2": 1.1, "C1–H3": 1.1, "C1–C4": 1.51, "C4–H5": 1.1, "C4–H6": 1.09}, "bader_charge_e": -0.61, "bader_charges_e": {"C1": -0.61, "H2": 0.03, "H3": 0.02, "C4": -0.11, "H5": 0.04, "H6": 0.04, "H7": -0.02}, "work_function_eV": {"clean": 4.84, "with_it": 4.58}, "d_band_centre_of_the_bonded_atoms_when_clean_eV": -2.07, "largest_move_of_a_slab_atom_Å": 0.22, "wavenumbers_cm-1": "601i 94 151 194 355 497 598 629 724 928 981 1048 1073 1175 1374 1396 1451 2938 2999 3010 3079", "structure_Å": "C1 0.00 0.00 2.00; H2 -0.94 0.24 2.53; H3 0.85 0.47 2.53; C4 0.16 -1.49 1.81; H5 1.12 -1.87 2.17; H6 -0.65 -2.13 2.17; H7 0.96 -2.23 0.49; Si(s) -0.21 0.65 0.21; Rh(s) -0.39 -1.78 -0.50; Rh(s) 2.23 -2.76 -0.78"}}, "run_times": ["a search for a fragment's poses with the learned potential PET-MAD (103 atoms): 222 s on 16 vCPUs (AMD EPYC).", "a search for a step's saddles with the learned potential PET-MAD (103 atoms): 999 s on 16 vCPUs (AMD EPYC).", "rev-vdW-DF2 search for a saddle and its ends in our DFT code, with the learned potential PET-MAD choosing the steps (103 atoms): 738 s on 16 vCPUs (AMD EPYC).", "rev-vdW-DF2 relaxation of a slab in our DFT code (96 atoms): 34 s on 16 vCPUs (AMD EPYC).", "rev-vdW-DF2 single point on a slab in our DFT code, with a search for lower electronic states, 3 runs (96 to 103 atoms): 30 to 264 s each on 16 vCPUs (AMD EPYC).", "r²SCAN+rVV10 single point on a slab in our DFT code, with a search for lower electronic states, 2 runs (96 to 103 atoms): 138 to 147 s each on 16 vCPUs (AMD EPYC).", "optB88-vdW single point on a slab in our DFT code, with a search for lower electronic states, 2 runs (96 to 103 atoms): 26 to 406 s each on 16 vCPUs (AMD EPYC, Intel Xeon).", "RPBE single point on a slab in our DFT code, with a search for lower electronic states, 2 runs (96 to 103 atoms): 19 to 32 s each on 16 vCPUs (AMD EPYC).", "searches for saddles and their ends with a learned potential, and not DFT (103 atoms): 8 s on one shared H100.", "rev-vdW-DF2 force constants of an adsorbate by finite differences in our DFT code, 2 runs (103 atoms): 460 to 1,079 s each on 16 vCPUs (AMD EPYC, Intel Xeon)."]}